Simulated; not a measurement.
{"formula": "Ca5O4(OH)2", "space_group": "P-3m1", "property": "one free layer's structure and bands, and the energy to peel it off the crystal", "method": {"name": "r²SCAN+rVV10, with HSE06 for the gap that is marked so", "program": "dft", "known_error": "In our tests its exfoliation energies lay within the wide scatter of measurements for three crystals and 35% under the one measurement for a fourth, the gaps of 11 monolayers were on average a fifth narrower than tunnelling spectra give on a substrate (which itself narrows them), and the ionisation energies of three dichalcogenides were within 0.15 eV of the usual values on a substrate, so that with the narrow gaps their affinities came out 0.4 to 0.6 eV too large, while wide-gap BN's ionisation energy was 1.5 eV too small. Those tests were all without HSE06."}, "notes": ["The layers touch through hydrogen atoms and may be held by hydrogen bonds, which hold none of the crystals in our tests.", "The layer's values leave out spin–orbit coupling.", "The shortest contact between the crystal's layers is H–H.", "The layer was relaxed with about 14 Å of vacuum between its images, keeping its symmetry, and wasn't tested for distortions or unstable vibrations. Its cell is converged to about 0.3% by its stress, with any steps made between relaxations in fixed cells.", "The space group and the ground state are the bulk crystal's, as are the sizes of the errors in the later notes, though their warnings about the method hold for the layer too.", "The remaining notes are on the crystal's structure and ground state.", "The gap in r²SCAN+rVV10 is typically 20 to 30% too narrow, by our tests."], "caution": "Some of these results are doubtful; see the notes after them.", "structure": {"free_layer": {"layer_group_in_its_standard_setting": "p-3m1", "cell": {"a": 3.421, "b": 3.421, "gamma": 120.0}, "columns": ["element", "x", "y", "height_Å"], "atoms": [["Ca", 0.6667, 0.3333, -5.496], ["Ca", 0.3333, 0.6667, -2.742], ["Ca", 0.0, 0.0, 0.0], ["Ca", 0.6667, 0.3333, 2.742], ["Ca", 0.3333, 0.6667, 5.496], ["O", 0.3333, 0.6667, -6.684], ["O", 0.0, 0.0, -4.114], ["O", 0.6667, 0.3333, -1.371], ["O", 0.3333, 0.6667, 1.371], ["O", 0.0, 0.0, 4.114], ["O", 0.6667, 0.3333, 6.684], ["H", 0.3333, 0.6667, -7.641], ["H", 0.6667, 0.3333, 7.641]], "relaxed_in": "r²SCAN+rVV10"}, "bulk_crystal": {"cell": {"a": 3.416, "c": 16.144}, "sites": [["Ca", "1a", 0, 0, 0], ["Ca", "2d", "1/3", "2/3", 0.1699], ["Ca", "2d", "1/3", "2/3", 0.6595], ["O", "2c", 0, 0, 0.2549], ["O", "2d", "1/3", "2/3", 0.4149], ["O", "2d", "1/3", "2/3", 0.9151], ["H", "2d", "1/3", "2/3", 0.4744]], "relaxed_in": "r²SCAN+rVV10", "starting_structure": "a calculated one, made by putting other elements into a structure from the Materials Project or the Crystallography Open Database and relaxing it with the learned potential PET-OMat"}}, "values": {"exfoliation_energy_meV_per_Å2": 24.9, "exfoliation_energy_meV_per_atom": 19, "exfoliation_energy_from_a_better_stacking_meV_per_Å2": 36.1, "layer_band_gap_eV": 3.72, "layer_gap_is_direct": true, "layer_valence_top_at": "Γ", "layer_conduction_bottom_at": "Γ", "layer_band_gap_hse06_eV": 4.28, "layer_ionisation_energy_eV": 4.31, "layer_electron_affinity_eV": 0.59, "layer_magnetic_order": "none", "layer_thickness_between_outermost_nuclei_Å": 15.28, "layer_strain_when_freed_percent": 0.2, "layer_spacing_in_the_crystal_Å": 16.14, "shortest_contact_between_layers_Å": 2.14}, "ground_state": {"method": "r²SCAN+rVV10", "program": "dft", "energy_above_hull_meV_per_atom": 18, "magnetic_order": "none"}, "notes_on_the_results": {"notes": ["By an estimate from runs of rigid layers, whose atoms were then relaxed, the crystal would gain 11.1 meV/Å² by sliding its layers to another stacking.", "Where the edges lie is less sure than the gap, since other valleys may come close.", "In HSE06, by the DFT code, at the same positions and without spin–orbit coupling, the layer's gap is 4.28 eV, direct or nearly so. The crystal's gap in HSE06 is 5.64 eV.", "The lowest empty level lies so near the vacuum's that it may be a diffuse state, which spreads out from the layer's faces. Its depth, and so the gap and the affinity, can depend much on the functional."]}, "run_times": {"this_property": ["r²SCAN+rVV10 single point, 8 runs (13 atoms): from 5 s to 36 s (both of those: 98 k-points) on 4 vCPUs, summing to 97 s.", "r²SCAN+rVV10 relaxation in a fixed cell, 3 runs (13 atoms): from 11 s (49 k-points, cell with vacuum, 4 steps) to 18 s (98 k-points, 4 steps) on 4 vCPUs, summing to 41 s.", "r²SCAN+rVV10 relaxation in a fixed cell (13 atoms, 49 k-points, cell with vacuum, 5 steps): 5 s on 16 vCPUs (Intel Xeon 6975P-C).", "r²SCAN+rVV10 single point with band energies (13 atoms, 49 k-points, bands at 37 k-points, cell with vacuum): 6 s on 16 vCPUs (AMD EPYC).", "r²SCAN+rVV10 single point with band energies (13 atoms, 49 k-points, bands at 6 k-points, cell with vacuum): 6 s on 4 vCPUs (AMD EPYC).", "HSE06 single point, 2 runs (13 atoms, 36 k-points): 7 s (cell with vacuum) and 10 s on 16 vCPUs.", "Together these used 17 vCPU-minutes."]}}